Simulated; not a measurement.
{"formula": "ScRuP", "space_group": "P-62m", "property": "surface energy and work function", "of": {"face": "(1 1 -2 1)", "terminations": ["2 P, with 2 Sc at 0.22 Å beneath it as cut", "RuP, with Sc at 0.45 Å beneath it as cut"]}, "method": {"name": "r²SCAN on a slab", "program": "dft", "known_error": "In our r²SCAN tests, work functions were 0.2 eV too low on average and up to 0.7 (37 faces of 16 crystals), and five elements' mean surface energies within 21% of measurement; compounds' are untested."}, "notes": ["The surface stress is rough: in our test on one face of a metal, it went from 0.8 to 1.9 N/m with the mesh and the thickness.", "The cut breaks 16.3 Sc–Ru (2.90 to 2.95 Å), 12.7 Sc–P (2.68 Å), 9.1 Ru–P (2.41 to 2.53 Å), 7.2 Sc–Sc (3.43 Å) and 3.6 Ru–Ru (2.75 Å) bonds per nm², for the two new faces together.", "The slab's two sides differ, so its energy and stress are their means, and any pair of numbers is in the order of the terminations.", "The slab is bare and stoichiometric. A learned potential (PET-OMat) chose its cut and starting positions, from which r²SCAN relaxed it, with its middle held. A reconstruction may have been missed, and no other thickness was tried."], "structure": {"cell": {"a": 6.54, "c": 3.618}, "sites": [["Sc", "3f", 0.41, 0, 0], ["Ru", "3g", 0.7569, 0, 0.5], ["P", "1a", 0, 0, 0], ["P", "2d", "1/3", "2/3", 0.5]], "relaxed_in": "r²SCAN", "starting_structure": "a calculated one from the Materials Project", "slab": {"atoms": 45, "thickness_A": 12.1, "surface_cell": {"a": 7.47, "b": 7.47, "gamma": 98.5}}}, "values": {"mean_surface_energy_J_per_m2": 1.72, "work_function_eV": [4.07, 4.18], "mean_tensile_surface_stress_averaged_over_directions_N_per_m": 1.4, "outer_atoms_move_out_from_slab_middle_A": [{"P": 0.0}, {"P": 0.0, "Ru": -0.39}]}, "ground_state": {"method": "r²SCAN", "program": "dft", "energy_above_hull_meV_per_atom": 0, "magnetic_order": "none"}, "run_times": {"this_property": ["The learned potential PET-OMat, first guess at the structure, which DFT may not use (9 atoms): 10 s on 4 vCPUs (Intel Xeon).", "The learned potential PET-OMat, screening and relaxations of candidate slabs, 3 runs (at most 112 atoms): from 40 s (1 face) to 3.5 min (11 faces) on 16 vCPUs (AMD EPYC), summing to 5.1 min.", "r²SCAN relaxation in a fixed cell, 3 runs (cell with vacuum): from 57 s (27 atoms, 36 k-points, 5 steps) to 91 s (45 atoms, 25 k-points, 6 steps) on 16 vCPUs (AMD EPYC), summing to 3.5 min.", "r²SCAN single point, 3 runs (cell with vacuum): from 35 s (27 atoms, 81 k-points) to 86 s (45 atoms, 64 k-points) on 16 vCPUs (AMD EPYC), summing to 3.0 min.", "r²SCAN single point, 3 runs (9 atoms): from 29 s (1,458 k-points) to 1.9 min (1,620 k-points) on 4 vCPUs (AMD EPYC), summing to 4.1 min.", "Together these used 3.4 vCPU-hours.", "These runs were for 3 cuts of its faces together."]}}